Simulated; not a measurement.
{"formula": "PbFe12O19", "space_group": "P6_3/mmc", "property": "the gap in a hybrid made for molecules, with unscreened exchange at long range", "method": {"name": "a long-range corrected hybrid, starting from the crystal as relaxed in r²SCAN+U (U = 2.5 eV on Fe)", "program": "dft", "settings": {"hybrid": "CAM-B3LYP"}, "run_in": "CAM-B3LYP", "as_run": ["The DFT code calculated the crystal as relaxed in r²SCAN+U, with no atom moved and in its magnetic order, in CAM-B3LYP, which has 19% exact exchange at short range and 65% at long range, with parameters fitted to molecules."], "in_general": "CAM-B3LYP (Yanai et al., 2004) and LC-ωPBE (Vydrov and Scuseria, 2006) lack a crystal's screening. Spin–orbit coupling and zero-point motion are left out. Allowing for those, in our tests CAM-B3LYP's gaps were 1 to 3 eV too wide in semiconductors and main-group oxides, and LC-ωPBE's 4 to 5, reaching 5 and 7 with partly filled d shells. CAM-B3LYP was within about 1 eV in alkali halides and alkaline-earth fluorides. The DFT code gives the levels and the moments. Our own scripts find the band edges, taking levels between the k-mesh's points from a like hybrid of shorter range.", "caveats": ["Spin–orbit coupling, which is left out, may narrow this gap. In our tests on 186 insulators with lead, pooled over methods from PBE and r²SCAN to hybrids and G₀W₀, it took 0.3 eV off the gap in the median, and up to 1.4."]}, "notes": ["The DFT code calculated the crystal as relaxed in r²SCAN+U, with no atom moved and in its magnetic order, in CAM-B3LYP, which has 19% exact exchange at short range and 65% at long range, with parameters fitted to molecules."], "structure": {"cell": {"a": 5.906, "c": 23.056}, "sites": [["Pb", "2c", "1/3", "2/3", 0.25], ["Fe", "2a", 0, 0, 0], ["Fe", "2b", 0, 0, 0.25], ["Fe", "4f", "1/3", "2/3", 0.5272], ["Fe", "4f", "1/3", "2/3", 0.6909], ["Fe", "12k", 0.1687, 0.3374, 0.1091], ["O", "4e", 0, 0, 0.152], ["O", "4f", "1/3", "2/3", 0.0552], ["O", "6h", 0.8178, 0.6356, 0.25], ["O", "12k", 0.1568, 0.3136, 0.5525], ["O", "12k", 0.4966, 0.9932, 0.1507]], "relaxed_in": "r²SCAN+U (U = 2.5 eV on Fe)", "starting_structure": "a calculated one from the Materials Project"}, "values": {"band_gap_by_CAM-B3LYP_in_eV": 5.84}, "notes_on_the_results": {"notes": ["Band gap (CAM-B3LYP): 5.84 eV, from the top of the valence bands at Γ in the majority spin to the bottom of the conduction bands at Γ in the other. The least direct gap within one spin is 6.12 eV, at a point near k = (0.33, 0, 0). That is from a start with a U on the d or f orbitals (but none in the result). From the usual start a spin shrank or turned over, and the run ended 37 meV per atom higher, with no atom moved. Spin–orbit coupling, which is left out, may narrow this gap. In our tests on 186 insulators with lead, pooled over methods from PBE and r²SCAN to hybrids and G₀W₀, it took 0.3 eV off the gap in the median, and up to 1.4. r²SCAN+U's own gap is 1.88 eV, and its least direct gap within one spin is 2.18 eV. Here k is in the reciprocal axes of the conventional cell.", "Moments in CAM-B3LYP: Fe1 4.02 (3.96 before), Fe2 3.80 (3.75 before), Fe3 3.82 (3.75 before), Fe4 3.98 (3.90 before), Fe5 3.94 (3.89 before), O1 0.40 (0.38 before), O5 0.19 (0.18 before) μB, with a net moment of 20.00 μB per formula unit."]}, "run_times": {"this_calculation": ["CAM-B3LYP single point, 2 runs (64 atoms, 9 k-points, spin-polarised): 8.0 to 19 min each on 32 vCPUs (Intel Xeon).", "The DFT code, double-range-separated hybrid single point with band energies, 2 runs (64 atoms, 9 k-points, bands at 1 k-point, spin-polarised): 6.8 to 16 min each on 32 vCPUs (Intel Xeon).", "PBEsol+U single point (64 atoms, 9 k-points, spin-polarised): 39 s on 4 vCPUs (Intel Xeon).", "Together these used 26 vCPU-hours."]}}